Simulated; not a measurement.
{"material": "amorphous Ca₀.₇Si₀.₃O₁.₃ on Ga₂AsP", "family": "amorphous insulators on silicon, germanium and other cubic channels", "design": {"channel": "Ga2AsP", "host": "Ca", "guest": "Si", "share": 0.3, "nitrogen": 0}, "what": "one cell of amorphous Ca₀.₇Si₀.₃O₁.₃", "formula": "Ca35O65Si15", "method": "Quenched from the melt with the learned potential PET-MAD, which also gave the vibrations, and relaxed with its cell in r²SCAN (our DFT code). The gap with vibrations is from one snapshot, so its difference from the gap at rest is noisy. A gap is at Γ. It passes over one filled level for every 20 anions, and up to as many empty ones that are spread over fewer than ten atoms. Our DFT code is version 0.2.0, and VASP is version 6.6.1, in our patched build r10. PET-MAD gives forces in two ways, as the gradient of its energy and by a quicker direct prediction, which needn't agree with it. This cell was quenched with the gradient, and the glasses in the method's own check against measurements with the direct forces. The optical permittivity is from r²SCAN in VASP.", "check_against_measurements": {"summary": "This method failed its check, against internal photoemission from one group on 12 channels and photoemission from seven groups on silicon. Between channels, a change in the insulator's conduction edge over the channel's valence edge was 0.68 eV off (root mean square), where 0.5 was allowed and predicting no change gives 0.70. A change of insulator was 0.69 eV off for electrons, against 0.64, and 0.87 for holes, against 0.92. Without silica, both were about twice as far off as predicting no change. Against internal photoemission, the conduction edges of insulators other than silica lay 0.5 eV too low on silicon, on average, and 0.5 eV too high on germanium. Barriers for holes were 0.7 eV too high on average, and Al₂O₃'s and HfO₂'s on silicon 0.9 to 2.3 eV too high. Nine of the alloy channels weren't compared, SiGe among them. The channel's gap, which the barrier for electrons subtracts, is unchecked, as are the density, the permittivity and the bonds.", "properties": {}}, "caveats": ["By our own rule, a cell is partly crystallised if its cations' strongest Bragg peak is over half a perfect crystal's. Glassy ones have 0.15 to 0.4 of it, and some lie between.", "The hybrid's gaps of these glasses can miss those of real films by about 2 eV either way. Silica's is 9.9 eV against a measured 8.9 (Afanas'ev and Stesmans, 2000)."], "quench_ps": 13.8, "partly_crystallised": false, "density_g_cm3": 2.847, "optical_permittivity_zz": 2.852, "gap_ev": {"r2scan": 3.98, "hse06": 4.986, "dielectric_dependent_pbe0": 6.628, "dielectric_dependent_pbe0_with_vibrations": 6.618}, "cations": {"Ca": {"anions_around": 5.686, "median_bond_angstrom": 2.371}, "Si": {"anions_around": 4.0, "median_bond_angstrom": 1.634}}, "largest_force_left_ev_angstrom": 0.04, "structure_from_learned_potential": {"lattice_angstrom": [[11.919, 0.0, 0.0], [0.0, 11.919, 0.0], [0.0, 0.0, 11.919]], "sites_fractional": [["O", 0.2616, 0.6341, 0.6464], ["O", 0.64, 0.0666, 0.2699], ["O", 0.3675, 0.2916, 0.4088], ["O", 0.3718, 0.446, 0.6527], ["Ca", 0.8342, 0.8704, 0.5852], ["O", 0.76, 0.4006, 0.063], ["O", 0.3259, 0.2414, 0.9389], ["Ca", 0.0762, 0.9377, 0.4164], ["Ca", 0.5921, 0.9005, 0.3376], ["Ca", 0.0589, 0.926, 0.7988], ["O", 0.9356, 0.7852, 0.9739], ["Ca", 0.9154, 0.096, 0.6399], ["Ca", 0.5796, 0.0679, 0.5748], ["Si", 0.2262, 0.959, 0.6245], ["Ca", 0.5353, 0.723, 0.9591], ["O", 0.1598, 0.4583, 0.5675], ["Ca", 0.7695, 0.5735, 0.7504], ["Si", 0.9806, 0.6747, 0.9113], ["Ca", 0.2025, 0.2653, 0.5079], ["Ca", 0.6132, 0.4551, 0.9625], ["O", 0.3436, 0.7117, 0.028], ["O", 0.8404, 0.3494, 0.3953], ["O", 0.7533, 0.1188, 0.0101], ["O", 0.4916, 0.9731, 0.7089], ["Ca", 0.7769, 0.1537, 0.3979], ["Ca", 0.0727, 0.8669, 0.0895], ["O", 0.7522, 0.8396, 0.2272], ["O", 0.5934, 0.7099, 0.4226], ["O", 0.7244, 0.7092, 0.6047], ["O", 0.6991, 0.4993, 0.2993], ["O", 0.8954, 0.0011, 0.4565], ["Ca", 0.7752, 0.6041, 0.4537], ["O", 0.1026, 0.9063, 0.606], ["Si", 0.2826, 0.5158, 0.5739], ["Si", 0.0283, 0.6954, 0.3148], ["O", 0.2085, 0.0175, 0.0998], ["Ca", 0.1408, 0.1795, 0.9749], ["Ca", 0.2751, 0.3813, 0.8162], ["O", 0.9618, 0.2215, 0.03], ["O", 0.0914, 0.6259, 0.9877], ["O", 0.2455, 0.0019, 0.7485], ["O", 0.298, 0.0875, 0.2971], ["O", 0.4581, 0.07, 0.9553], ["O", 0.6724, 0.4394, 0.5095], ["Ca", 0.2282, 0.7062, 0.8554], ["Si", 0.672, 0.7923, 0.1314], ["O", 0.2669, 0.8845, 0.3734], ["Si", 0.19, 0.0982, 0.2082], ["O", 0.5418, 0.2814, 0.9202], ["O", 0.8702, 0.944, 0.7461], ["Si", 0.35, 0.5756, 0.0318], ["Si", 0.8756, 0.1269, 0.0736], ["Ca", 0.5981, 0.0275, 0.0859], ["Si", 0.1103, 0.558, 0.1066], ["O", 0.0178, 0.4626, 0.1231], ["Si", 0.0883, 0.2412, 0.7399], ["O", 0.3389, 0.5401, 0.8986], ["O", 0.1876, 0.2266, 0.1618], ["O", 0.4537, 0.0135, 0.4276], ["O", 0.2207, 0.237, 0.7004], ["Ca", 0.5525, 0.6138, 0.2465], ["Ca", 0.657, 0.2349, 0.7751], ["O", 0.6312, 0.289, 0.3472], ["Ca", 0.4493, 0.5994, 0.738], ["O", 0.9304, 0.0015, 0.0688], ["O", 0.0873, 0.3347, 0.8416], ["O", 0.9, 0.5379, 0.5841], ["O", 0.0451, 0.1231, 0.7951], ["O", 0.2467, 0.0485, 0.516], ["O", 0.3385, 0.5468, 0.4536], ["O", 0.9212, 0.6118, 0.3235], ["Si", 0.433, 0.8549, 0.697], ["O", 0.0391, 0.7059, 0.7913], ["Ca", 0.491, 0.3542, 0.5331], ["Ca", 0.271, 0.3743, 0.2714], ["Ca", 0.8289, 0.5457, 0.1541], ["Ca", 0.8203, 0.9263, 0.9252], ["O", 0.5095, 0.2176, 0.6591], ["O", 0.6006, 0.5972, 0.8402], ["Ca", 0.8802, 0.9677, 0.2601], ["Ca", 0.381, 0.1315, 0.764], ["O", 0.7496, 0.1721, 0.5952], ["Ca", 0.062, 0.6233, 0.6263], ["O", 0.488, 0.2111, 0.1205], ["Ca", 0.3275, 0.92, 0.9835], ["O", 0.85, 0.1609, 0.2065], ["O", 0.0937, 0.69, 0.4355], ["O", 0.2433, 0.5151, 0.1037], ["Ca", 0.0099, 0.4636, 0.4366], ["Si", 0.709, 0.3935, 0.3856], ["O", 0.6811, 0.6588, 0.1055], ["Ca", 0.0082, 0.2808, 0.2201], ["O", 0.3245, 0.8616, 0.6083], ["O", 0.0039, 0.8241, 0.2797], ["Si", 0.6167, 0.7669, 0.5438], ["O", 0.6538, 0.8965, 0.5231], ["O", 0.4061, 0.7908, 0.814], ["Si", 0.4496, 0.2057, 0.9882], ["O", 0.5414, 0.8091, 0.1761], ["Ca", 0.6832, 0.2612, 0.1512], ["O", 0.5062, 0.7576, 0.626], ["O", 0.01, 0.2639, 0.6287], ["O", 0.8898, 0.5759, 0.9022], ["Ca", 0.2845, 0.7273, 0.4682], ["Ca", 0.9041, 0.3826, 0.9312], ["Ca", 0.4783, 0.1752, 0.308], ["O", 0.0763, 0.0681, 0.2761], ["O", 0.7684, 0.3836, 0.7853], ["O", 0.4673, 0.5348, 0.0872], ["Si", 0.322, 0.0023, 0.4035], ["O", 0.6675, 0.8608, 0.0111], ["O", 0.1679, 0.862, 0.9316], ["O", 0.1153, 0.3428, 0.3572], ["O", 0.1084, 0.6505, 0.2089], ["Ca", 0.8336, 0.3555, 0.6085]]}, "structure_after_r2scan": {"lattice_angstrom": [[11.619, 0.095, -0.138], [0.095, 12.604, 0.161], [-0.138, 0.161, 11.409]], "sites_fractional": [["O", 0.2713, 0.6258, 0.6359], ["O", 0.6369, 0.0768, 0.2644], ["O", 0.3762, 0.2965, 0.41], ["O", 0.3904, 0.45, 0.6405], ["Ca", 0.8508, 0.862, 0.585], ["O", 0.7594, 0.4013, 0.0702], ["O", 0.3223, 0.2582, 0.9268], ["Ca", 0.0805, 0.9145, 0.417], ["Ca", 0.5903, 0.9165, 0.3435], ["Ca", 0.0512, 0.9436, 0.8201], ["O", 0.9384, 0.7971, 0.961], ["Ca", 0.9282, 0.09, 0.62], ["Ca", 0.6031, 0.0566, 0.6011], ["Si", 0.2241, 0.9655, 0.642], ["Ca", 0.5329, 0.7112, 0.9645], ["O", 0.1766, 0.462, 0.5456], ["Ca", 0.7723, 0.5681, 0.7542], ["Si", 0.9759, 0.6805, 0.9199], ["Ca", 0.2065, 0.2732, 0.4925], ["Ca", 0.6055, 0.4486, 0.9607], ["O", 0.3541, 0.6759, 0.0501], ["O", 0.8479, 0.3522, 0.3739], ["O", 0.7466, 0.1173, 0.9869], ["O", 0.4933, 0.9626, 0.7284], ["Ca", 0.779, 0.1568, 0.384], ["Ca", 0.0827, 0.8804, 0.0934], ["O", 0.742, 0.8576, 0.2246], ["O", 0.5894, 0.7171, 0.4229], ["O", 0.7306, 0.7053, 0.6106], ["O", 0.689, 0.5024, 0.2985], ["O", 0.8967, 0.9917, 0.447], ["Ca", 0.7693, 0.5955, 0.4577], ["O", 0.0934, 0.928, 0.6216], ["Si", 0.3004, 0.5196, 0.5535], ["Si", 0.0261, 0.6942, 0.3209], ["O", 0.2202, 0.0255, 0.0817], ["Ca", 0.1376, 0.1847, 0.9635], ["Ca", 0.2687, 0.3903, 0.7967], ["O", 0.9502, 0.228, 0.0077], ["O", 0.086, 0.6381, 0.0112], ["O", 0.2496, 0.0078, 0.7704], ["O", 0.2932, 0.0901, 0.3032], ["O", 0.4529, 0.0913, 0.963], ["O", 0.6794, 0.4263, 0.5075], ["Ca", 0.2298, 0.703, 0.8756], ["Si", 0.6494, 0.8066, 0.138], ["O", 0.2801, 0.8929, 0.3844], ["Si", 0.187, 0.0861, 0.2003], ["O", 0.5538, 0.2778, 0.9523], ["O", 0.8645, 0.955, 0.7384], ["Si", 0.3524, 0.549, 0.0405], ["Si", 0.875, 0.1284, 0.0511], ["Ca", 0.5949, 0.0203, 0.0819], ["Si", 0.1066, 0.554, 0.1225], ["O", 0.005, 0.4693, 0.1249], ["Si", 0.0879, 0.2453, 0.7233], ["O", 0.3423, 0.5287, 0.8983], ["O", 0.161, 0.2083, 0.1586], ["O", 0.4606, 0.0237, 0.4439], ["O", 0.2256, 0.2422, 0.6921], ["Ca", 0.5205, 0.5977, 0.2724], ["Ca", 0.6774, 0.2268, 0.809], ["O", 0.6362, 0.2919, 0.3343], ["Ca", 0.4498, 0.5998, 0.735], ["O", 0.939, 0.0126, 0.0373], ["O", 0.0783, 0.3392, 0.8205], ["O", 0.9044, 0.5228, 0.5846], ["O", 0.0472, 0.1334, 0.7843], ["O", 0.2511, 0.0495, 0.5302], ["O", 0.3604, 0.5667, 0.4362], ["O", 0.9145, 0.6189, 0.3289], ["Si", 0.4347, 0.8517, 0.7087], ["O", 0.0382, 0.6859, 0.7934], ["Ca", 0.5092, 0.3374, 0.5449], ["Ca", 0.2842, 0.3406, 0.2337], ["Ca", 0.8106, 0.5553, 0.1485], ["Ca", 0.8068, 0.9236, 0.9171], ["O", 0.5305, 0.2046, 0.6791], ["O", 0.6032, 0.5923, 0.8447], ["Ca", 0.8842, 0.9677, 0.2497], ["Ca", 0.381, 0.1387, 0.7634], ["O", 0.7601, 0.1726, 0.5837], ["Ca", 0.0674, 0.6079, 0.625], ["O", 0.4408, 0.2327, 0.1387], ["Ca", 0.3338, 0.9386, 0.9559], ["O", 0.8534, 0.1522, 0.191], ["O", 0.0876, 0.7131, 0.4502], ["O", 0.2344, 0.4973, 0.1044], ["Ca", 0.0133, 0.458, 0.4193], ["Si", 0.7118, 0.3923, 0.3741], ["O", 0.6462, 0.6775, 0.1358], ["Ca", 0.9886, 0.2947, 0.2073], ["O", 0.3144, 0.8635, 0.6268], ["O", 0.0051, 0.8115, 0.2634], ["Si", 0.6211, 0.7679, 0.548], ["O", 0.6604, 0.8903, 0.5327], ["O", 0.4061, 0.7847, 0.827], ["Si", 0.4382, 0.2174, 0.9986], ["O", 0.523, 0.8586, 0.1695], ["Ca", 0.6711, 0.2584, 0.1353], ["O", 0.5049, 0.7626, 0.6297], ["O", 0.0152, 0.2617, 0.6], ["O", 0.8777, 0.5907, 0.9264], ["Ca", 0.2985, 0.7353, 0.4735], ["Ca", 0.9078, 0.3964, 0.9363], ["Ca", 0.4812, 0.1757, 0.3197], ["O", 0.0817, 0.0242, 0.259], ["O", 0.7657, 0.3846, 0.7929], ["O", 0.464, 0.4947, 0.1056], ["Si", 0.326, 0.0079, 0.4151], ["O", 0.6569, 0.8529, 0.0011], ["O", 0.1763, 0.8541, 0.9349], ["O", 0.1199, 0.3445, 0.3346], ["O", 0.117, 0.6234, 0.2418], ["Ca", 0.8367, 0.3495, 0.6104]]}, "run_times": ["r²SCAN and HSE06 on the channel's crystal in our DFT code (8 atoms): 49 s on 16 vCPUs (AMD EPYC).", "melt and quench of the insulator on the channel with PET-MAD, 10 runs (238 atoms): 510 to 1,295 s each on 16 vCPUs (AMD EPYC, Intel Xeon).", "r²SCAN relaxation of the stack in our DFT code, 10 runs (238 atoms): 265 to 829 s each on 16 vCPUs (AMD EPYC, Intel Xeon).", "melt, quench and vibrations of the glass with PET-MAD, on its energy's gradient, 6 runs (115 atoms): 4,352 to 6,070 s each on 4 vCPUs (AMD EPYC).", "r²SCAN relaxation of the glass in our DFT code, 6 runs (115 atoms): 104 to 885 s each on 16 vCPUs (AMD EPYC, Intel Xeon).", "levels of the glass in our DFT code, once with HSE06 and twice with dielectric-dependent PBE0, 6 runs (115 atoms): 193 to 770 s each on 16 vCPUs (AMD EPYC, Intel Xeon)."]}